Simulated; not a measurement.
{"material": "amorphous Si₂N₂O", "defect": "Co in place of Si", "method": "These results are calculated by density functional theory, in the hybrid HSE06 unless a key names another functional. The film is modelled by 6 periodic cells, with no surface, which were chosen from 32 for a low energy, a wide gap and few dangling bonds. First the learned potential PET-MAD-S 1.6 quenched 1 from the melt at about 60 K/ps, with springs to keep hot anions from pairing; learned NEP potentials quenched 5 from the melt at about 4 K/ps and a chosen density, with springs against gas molecules, and the learned PET-MAD-S 1.6 annealed those. r²SCAN then aged each by keeping whichever of over 100 local disturbances lowered it, and r²SCAN+rVV10 relaxed it to zero stress. Plain r²SCAN then relaxed its atoms once more. Each site is a random Si atom of a cell. The film only relaxes about the defect, and isn't melted or annealed with it, so an impurity that was there during growth may be bonded otherwise. Our plane-wave PAW DFT code relaxed each charge at fixed volume and spin, first in r²SCAN (500 eV) from distorted starts and from the neighbouring charges' structures, and then in HSE06 (450 eV) from the best of those, at the k-point (¼, ¼, ¼), with Γ too for the band edges. Spin–orbit coupling and zero-point motion are left out. Charged cells have Kumagai and Oba's correction, and vertical levels that of Gake et al., both in our own code, with the film's dielectric constants from perturbation theory in r²SCAN, at Γ in one to three of its cells.", "known_error": "In our tests, mostly on vacancies, H and main-group guests in oxides and nitrides, a site's thermodynamic level in HSE06 moved by 0.05 eV in VASP at the same structures (root mean square), by 0.2 in a cell four times as large, and by 0.2 with 60% more starts, which moved a mean of six sites by 0.1. Most hardly moved, and a few by 1 eV or more. Those starts moved HSE06's vertical levels by 0.4 eV, and formation energies in both HSE06 and r²SCAN by 0.2, apart from two sites in Si₃N₄. Where we compared them, HSE06's gaps of such cells lay from about 1.5 eV under measured ones (SiO₂ and AlN) to about 1 over (Nb₂O₅), so whether a level near an edge is in a real film's gap isn't settled.", "check_against_measurements": "We found no measured level of an identified defect in an amorphous nitride. In HSE06, eleven vertical levels in amorphous oxides were 0.9 eV from measured absorption, photoemission and detrapping energies (root mean square), which misses our bar of 0.6, though an absorption also has the attraction that these leave out. The error in a change was 1.2 eV, against 2.1 for predicting none. HSE06's thermodynamic levels in two silicate glasses failed against redox potentials in melts: under 80% of pairs were in order, and changes were worse than predicting none. A melt compensates each charge and these cells don't, and the errors follow the defect's charge, by about 1 eV for each unit.", "definitions": "A level is the Fermi level at which two relaxed charges are equal in energy, whatever barrier lies between them. A vertical level keeps the atoms of its first charge, and has no attraction between electron and hole. Each method's edges are its own highest filled and lowest empty levels of the same cell with nothing added. They can be tail states, and they and the film's own traps can lie on the miscoordinated atoms that a fast quench leaves. U is the level at which a charge gains an electron less that at which it loses one. It is given only at sites where every carrier is on or beside the defect, and the spin on the Co changes in both steps with no bond between anions made or broken, so its mean needn't be the difference of the mean levels. A carrier counts as spread if under about half of it lies in a sphere of 15 atoms' volume. So small a cell can't hold a shallow, hydrogen-like state. A state with no unpaired electron is spin-restricted. Each method has its own state of each charge, which is the lowest that it found, except that one with a spread carrier has to be 0.7 eV lower to count, and one with a carrier trapped elsewhere 0.5 eV. Charges that weren't tried can be lower, as the film itself can trap further carriers. A bond is any contact within 0.45 Å of the covalent radii's sum that no third atom bridges at over 80°. Formation energies have the Fermi level at the method's own valence edge, and exchange atoms with fcc Co and Si. They leave out what the glass itself gained, where undoing the defect shows a gain. If the Co held all the change, its formal valence would be the charge plus 4. An atom's spin or share is that in its Voronoi cell.", "charges_tried": ["+1", "0", "−1", "−2"], "charges_left_out_as_too_large_for_the_cell": ["−3"], "site": "4 of 6", "place_angstrom": [9.83, 4.28, 7.47], "bonds_of_the_Si_that_was_there_in_r2scan": "O at 1.62, O at 1.63, N at 1.74, N at 1.77 Å", "the_host_cells_atoms_by_number_of_bonds_in_r2scan": {"N": {"2": 1, "3": 42, "4": 1}, "O": {"2": 21, "3": 1}, "Si": {"4": 43, "5": 1}}, "structure_before_relaxing_made_from_the_r2scan_host": {"lattice_angstrom": [[10.914, -0.054, 0.13], [-0.053, 10.966, 0.241], [0.13, 0.241, 10.804]], "positions_angstrom": {"N1": [7.07, 7.89, 7.65], "N2": [8.35, 8.56, 3.06], "N3": [9.15, 5.31, 3.82], "N4": [4.66, 2.95, 1.29], "N5": [0.16, 7.31, 9.92], "N6": [0.18, 7.77, 3.77], "N7": [9.4, 1.36, 2.13], "N8": [4.72, 7.59, 9.45], "N9": [7.15, 4.11, 5.3], "N10": [1.96, 6.48, 0.44], "N11": [10.13, 6.5, 1.86], "N12": [2.48, 6.41, 8.42], "N13": [0.32, 10.53, 9.38], "N14": [7.04, 9.57, 5.29], "N15": [10.69, 0.41, 7.08], "N16": [4.58, 2.88, 9.33], "N17": [0.65, 8.8, 1.21], "N18": [1.11, 5.06, 3.79], "N19": [4.57, 0.67, 7.57], "N20": [6.7, 1.43, 5.86], "N21": [6.26, 9.37, 9.93], "N22": [10.74, 10.15, 3.73], "N23": [9.74, 8.45, 8.15], "N24": [2.72, 9.41, 2.91], "N25": [6.81, 4.29, 10.28], "N26": [9.08, 0.67, 4.9], "N27": [0.22, 2.04, 4.36], "N28": [8.83, 8.58, 10.92], "N29": [4.14, 2.86, 6.56], "N30": [2.09, 1.67, 8.58], "N31": [4.63, 4.91, 4.65], "N32": [6.81, 4.12, 2.55], "N33": [9.22, 5.74, 6.67], "N34": [9.28, 2.9, 6.58], "N35": [4.42, 7.42, 1.33], "N36": [1.86, 0.17, 0.3], "N37": [9.03, 4.03, 0.93], "N38": [4.16, 11.0, 5.42], "N39": [3.83, 0.69, 2.48], "N40": [4.1, 5.25, 10.42], "N41": [7.07, 0.14, 3.15], "N42": [5.15, 9.08, 3.41], "N43": [2.75, 3.19, 3.56], "N44": [4.99, 5.14, 7.8], "O45": [4.12, 9.87, 0.55], "O46": [9.26, 8.27, 5.68], "O47": [2.71, 5.19, 6.16], "O48": [7.08, 1.91, 0.96], "O49": [8.5, 10.62, 9.13], "O50": [2.2, 10.32, 7.25], "O51": [0.53, 4.55, 7.42], "O52": [0.39, 3.21, 2.02], "O53": [0.66, 7.03, 6.59], "O54": [3.16, 6.91, 3.8], "O55": [2.4, 3.08, 10.89], "O56": [7.64, 10.5, 0.95], "O57": [7.62, 6.35, 1.67], "O58": [9.33, 3.99, 8.99], "O59": [6.92, 3.19, 7.84], "O60": [5.27, 2.46, 3.88], "O61": [7.24, 6.82, 5.12], "O62": [8.61, 6.26, 9.69], "O63": [4.64, 9.01, 7.33], "O64": [10.91, 2.27, 10.65], "O65": [2.31, 8.95, 9.78], "O66": [3.49, 5.1, 2.18], "Si67": [10.14, 1.57, 5.9], "Si68": [4.92, 8.69, 10.79], "Si69": [10.18, 0.81, 3.57], "Si70": [3.12, 10.66, 1.51], "Si71": [10.1, 2.67, 1.21], "Si72": [4.06, 10.4, 3.85], "Si73": [8.49, 4.71, 10.17], "Si74": [4.24, 4.56, 6.29], "Si75": [7.34, 8.14, 6.09], "Si76": [5.95, 3.99, 4.05], "Si77": [0.45, 7.12, 0.78], "Si78": [3.76, 2.05, 8.1], "Si79": [3.02, 5.13, 3.75], "Si80": [7.46, 0.29, 4.84], "Si81": [9.49, 7.61, 9.65], "Si82": [1.08, 3.31, 3.5], "Si83": [1.27, 9.93, 10.63], "Si84": [4.96, 1.43, 6.0], "Si85": [6.85, 9.4, 3.58], "Si86": [3.91, 3.59, 10.72], "Si87": [3.82, 10.33, 7.02], "Si88": [7.53, 2.85, 6.39], "Si89": [4.01, 2.37, 2.79], "Si90": [1.83, 7.37, 9.63], "Si91": [4.12, 6.09, 8.93], "Si92": [8.19, 5.49, 5.26], "Si93": [9.91, 10.19, 8.44], "Si94": [7.82, 0.76, 1.75], "Si95": [9.74, 8.76, 4.12], "Si96": [0.96, 9.08, 2.88], "Si97": [5.79, 8.5, 8.45], "Si98": [8.3, 4.97, 2.28], "Si99": [8.69, 7.56, 1.66], "Si100": [5.88, 3.93, 8.82], "Si101": [3.5, 6.02, 0.91], "Si102": [1.57, 5.78, 7.13], "Si103": [6.31, 3.32, 1.07], "Si104": [1.55, 1.88, 10.25], "Si105": [3.93, 7.98, 2.88], "Si106": [10.0, 7.32, 6.88], "Si107": [7.79, 9.88, 10.4], "Si108": [1.26, 0.34, 7.84], "Si109": [10.73, 6.05, 3.49], "Co110": [9.83, 4.28, 7.47]}}, "gap_in_hse06_ev": 4.78, "gap_in_r2scan_ev": 3.81, "levels": [{"charges": "+1/0", "above_valence_edge_in_hse06_ev": 0.79, "below_conduction_edge_in_hse06_ev": 3.99, "above_valence_edge_in_r2scan_ev": -0.17, "notes_on_hse06": ["Here a carrier lies mainly on the film's atoms beyond the defect's first neighbours at charge +1, in a trap that the film has anyway or that the defect made."]}, {"charges": "0/−1", "above_valence_edge_in_hse06_ev": 0.4, "below_conduction_edge_in_hse06_ev": 4.38, "above_valence_edge_in_r2scan_ev": 0.32, "notes_on_hse06": ["Here the spin changes on the atoms beside the Co, and hardly on the Co itself."]}, {"charges": "−1/−2", "above_valence_edge_in_hse06_ev": 2.58, "below_conduction_edge_in_hse06_ev": 2.2, "above_valence_edge_in_r2scan_ev": 2.3}, {"charges": "+1/−1", "above_valence_edge_in_hse06_ev": 0.59, "below_conduction_edge_in_hse06_ev": 4.19, "above_valence_edge_in_r2scan_ev": 0.07, "notes_on_hse06": ["Here a carrier lies mainly on the film's atoms beyond the defect's first neighbours at charge +1, in a trap that the film has anyway or that the defect made."]}], "vertical_levels": [{"from_charge": "0", "to_charge": "−1", "above_valence_edge_in_hse06_ev": 1.21, "below_conduction_edge_in_hse06_ev": 3.57}, {"from_charge": "−1", "to_charge": "−2", "above_valence_edge_in_hse06_ev": 3.37, "below_conduction_edge_in_hse06_ev": 1.41}, {"from_charge": "−2", "to_charge": "−1", "above_valence_edge_in_hse06_ev": 1.78, "below_conduction_edge_in_hse06_ev": 2.99}], "states_in_hse06": [{"charge": "+1", "unpaired_electrons": 4, "carriers": "some trapped elsewhere in the film", "lowest_of_the_charges_tried_at_fermi_levels": "below 0.59 eV", "formation_energy_in_r2scan_ev": 6.34, "correction_included_in_hse06_ev": 0.45, "bonds_of_the_added_Co": "O at 1.79, O at 1.81, N at 1.90, N at 1.99 Å", "atoms_with_most_spin": [{"atom": "Co110", "spin": 3.14}, {"atom": "N43", "spin": -0.81, "from_the_added_atom_angstrom": 5.6, "bonds": "Si at 1.70, Si at 1.70 Å"}, {"atom": "N1", "spin": 0.65, "from_the_added_atom_angstrom": 4.6, "bonds": "Si at 1.67, Si at 1.70 Å"}, {"atom": "N23", "spin": 0.24, "from_the_added_atom_angstrom": 4.3, "bonds": "Si at 1.75, Si at 1.76, Si at 1.83 Å"}], "trapped_pairs": [{"what": "a pair of holes", "mainly_on": [{"atom": "N43", "share": 0.67, "from_the_added_atom_angstrom": 5.6, "bonds": "Si at 1.70, Si at 1.70 Å"}]}], "other_minima": [{"uncorrected_energy_over_this_in_hse06_ev": 0.53, "unpaired_electrons": 4}], "unpaired_electrons_tried_in_either_method": [0, 2, 4], "starts": {"HSE06": 3, "r²SCAN": 16}, "largest_force_ev_per_angstrom": 0.031, "relaxed_positions_of_atoms_that_moved_over_0.15_angstrom": {"N23": [9.57, 8.43, 8.16], "N34": [9.19, 2.77, 6.52], "N43": [2.63, 2.9, 3.38], "O47": [2.79, 5.44, 6.04], "O51": [0.76, 4.6, 7.42], "O52": [0.27, 3.35, 2.05], "O53": [0.69, 7.17, 6.66], "O54": [3.17, 7.08, 3.88], "O58": [9.29, 3.75, 9.17], "O66": [3.32, 5.1, 2.36], "Si75": [7.5, 8.2, 6.03], "Si79": [3.0, 5.44, 3.96]}}, {"charge": "0", "unpaired_electrons": 5, "carriers": "on or beside the defect", "formation_energy_in_r2scan_ev": 6.17, "bonds_of_the_added_Co": "O at 1.76, O at 1.77, N at 1.96, N at 1.98 Å", "atoms_with_most_spin": [{"atom": "Co110", "spin": 3.14}, {"atom": "N34", "spin": 0.8, "from_the_added_atom_angstrom": 2.0, "bonds": "Si at 1.74, Si at 1.76, Co at 1.98 Å"}, {"atom": "O58", "spin": 0.3, "from_the_added_atom_angstrom": 1.8, "bonds": "Si at 1.60, Co at 1.76 Å"}, {"atom": "O51", "spin": 0.26, "from_the_added_atom_angstrom": 1.8, "bonds": "Si at 1.61, Co at 1.77 Å"}], "other_minima": [{"uncorrected_energy_over_this_in_hse06_ev": 0.3, "unpaired_electrons": 3}, {"uncorrected_energy_over_this_in_hse06_ev": 0.39, "unpaired_electrons": 1}], "unpaired_electrons_tried_in_either_method": [1, 3, 5], "starts": {"HSE06": 3, "r²SCAN": 22}, "largest_force_ev_per_angstrom": 0.03, "relaxed_positions_of_atoms_that_moved_over_0.15_angstrom": {"N34": [9.22, 2.76, 6.54], "O47": [2.81, 5.35, 6.07], "O51": [0.77, 4.59, 7.43], "O58": [9.23, 3.76, 9.11]}}, {"charge": "−1", "unpaired_electrons": 4, "carriers": "on or beside the defect", "lowest_of_the_charges_tried_at_fermi_levels": "above 0.59 eV and below 2.58 eV", "formation_energy_in_r2scan_ev": 6.49, "correction_included_in_hse06_ev": 0.22, "bonds_of_the_added_Co": "O at 1.80, O at 1.81, N at 1.90, N at 1.98 Å", "atoms_with_most_spin": [{"atom": "Co110", "spin": 3.13}, {"atom": "O58", "spin": 0.22, "from_the_added_atom_angstrom": 1.8, "bonds": "Si at 1.59, Co at 1.80 Å"}, {"atom": "N34", "spin": 0.19, "from_the_added_atom_angstrom": 1.9, "bonds": "Si at 1.68, Si at 1.69, Co at 1.90 Å"}, {"atom": "O51", "spin": 0.19, "from_the_added_atom_angstrom": 1.8, "bonds": "Si at 1.59, Co at 1.81 Å"}], "other_minima": [{"uncorrected_energy_over_this_in_hse06_ev": 0.5, "unpaired_electrons": 2}], "unpaired_electrons_tried_in_either_method": [0, 2, 4], "starts": {"HSE06": 2, "r²SCAN": 17}, "largest_force_ev_per_angstrom": 0.009, "relaxed_positions_of_atoms_that_moved_over_0.15_angstrom": {"N34": [9.2, 2.76, 6.54], "O47": [2.78, 5.33, 6.11], "O51": [0.73, 4.63, 7.54], "O58": [9.27, 3.71, 9.17]}}, {"charge": "−2", "unpaired_electrons": 3, "carriers": "on or beside the defect", "lowest_of_the_charges_tried_at_fermi_levels": "above 2.58 eV", "formation_energy_in_r2scan_ev": 8.79, "correction_included_in_hse06_ev": 1.02, "bonds_of_the_added_Co": "O at 1.88, O at 1.89, N at 1.98, N at 2.06 Å", "atoms_with_most_spin": [{"atom": "Co110", "spin": 2.69}], "unpaired_electrons_tried_in_either_method": [1, 3], "starts": {"HSE06": 1, "r²SCAN": 13}, "largest_force_ev_per_angstrom": 0.009, "relaxed_positions_of_atoms_that_moved_over_0.15_angstrom": {"N12": [2.6, 6.57, 8.39], "N26": [9.09, 0.5, 4.86], "N33": [9.23, 5.88, 6.57], "N34": [9.18, 2.69, 6.51], "O47": [2.79, 5.36, 6.1], "O51": [0.84, 4.6, 7.64], "O58": [9.24, 3.62, 9.23], "O62": [8.71, 6.14, 9.69]}}]}